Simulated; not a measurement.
{"formula": "NiRuRhIr", "space_group": "R3m", "property": "relaxed structure and formation energy", "method": {"name": "r²SCAN", "program": "dft", "known_error": "On magnetic metals in our tests, it missed measured formation enthalpies by 0.08 eV per atom and volumes by 2% on average. Its competing phases and elements may have used any of our builds. Put on one zero, their energies agreed within 0.13 meV per atom in nine of ten, but about one magnetic run in fifty ended in another state."}, "notes": ["A learned potential took the relaxation's first steps, and DFT finished it. No distortion of lower symmetry was looked for, except any that an order of spins or orbitals brings, so the crystal may be unstable against one.", "The values with spin–orbit coupling rest on a further run, with no atom moved and the spins started along c. All the others leave it out.", "The hull is built from a list of measured and predicted phases of these elements, in the same method. Most of those were relaxed by a learned potential and then loosely by DFT, which in a few left the potential's cell as it was.", "In our tests the cohesive energies of 22 transition metals missed by 0.4 eV per atom on average, and a compound carries its elements' errors in proportion.", "The states at the Fermi level are averaged over about 0.1 eV.", "Our list of phases has no other structure of this formula, so none was compared.", "r²SCAN can give a metal moments that are too large, or that the real one lacks, and can choose the wrong order."], "caution": "Some of these results are doubtful; see the notes after them.", "structure": {"cell": {"a": 2.683, "c": 25.356}, "sites": [["Ni", "3a", 0, 0, 0], ["Ru", "3a", 0, 0, 0.1661], ["Rh", "3a", 0, 0, 0.5844], ["Ir", "3a", 0, 0, 0.4146]], "relaxed_in": "r²SCAN", "before_relaxation": {"source": "a calculated one from the Alexandria database", "space_group": "R3m", "cell": {"a": 2.705, "c": 25.69}, "sites": [["Ni", "3a", 0, 0, 0], ["Ru", "3a", 0, 0, 0.1654], ["Rh", "3a", 0, 0, 0.5841], ["Ir", "3a", 0, 0, 0.4142]]}}, "values": {"formation_energy_eV_per_atom": 0.037, "energy_above_hull_meV_per_atom": 68, "cohesive_energy_eV_per_atom": 5.84, "band_gap_eV": 0.0, "states_at_fermi_level_per_eV_per_atom": 1.2, "unenhanced_sommerfeld_coefficient_mJ_per_K2_per_mol_of_atoms": 2.82, "density_g_per_cm3": 14.33, "volume_Å3_per_atom": 13.17, "magnetic_order": "antiferromagnetic", "kind_of_order_is_decided_in_this_method": false, "net_moment_μB_per_formula_unit": 0.0, "formation_energy_with_spin_orbit_eV_per_atom": 0.033, "band_gap_with_spin_orbit_eV": 0.0, "states_at_fermi_level_with_spin_orbit_per_eV_per_atom": 1.21, "dimensions_of_bonding": 3, "is_polar": true, "nearest_neighbours_Å": {"Ni–Ir": 2.58, "Ni–Rh": 2.6, "Ru–Ir": 2.65}, "neighbours": {"Ni": "3 Ir at 2.58 Å, 3 Rh at 2.60 Å and 6 Ni at 2.68 Å [cuboctahedron]", "Ru": "3 Ir at 2.65 Å, 3 Rh at 2.65 Å and 6 Ru at 2.68 Å [anticuboctahedron]", "Rh": "3 Ni at 2.60 Å, 3 Ru at 2.65 Å and 6 Rh at 2.68 Å [cuboctahedron]", "Ir": "3 Ni at 2.58 Å, 3 Ru at 2.65 Å and 6 Ir at 2.68 Å [anticuboctahedron]"}, "lowest_mixture_of_other_formulas": [{"formula": "Rh2Ir", "space_group": "Immm", "share_of_atoms": 0.375, "formation_energy_eV_per_atom": -0.025, "structure_is_from": "Alexandria"}, {"formula": "Ru2Ir", "space_group": "Cmcm", "share_of_atoms": 0.375, "formation_energy_eV_per_atom": -0.057, "structure_is_from": "Alexandria"}, {"formula": "Ni", "share_of_atoms": 0.25}], "energy_above_that_mixture_meV_per_atom": 68}, "notes_on_the_results": {"notes": ["The formation energy is relative to ferromagnetic fcc Ni, hcp Ru, fcc Rh and fcc Ir.", "The magnetic order is undecided, since the lowest states are too close to rank with confidence."]}, "run_times": {"relaxation_and_ground_state": ["The learned potential PET-OMat, first guess at the structure, which DFT may not use (4 atoms): 8 s on 4 vCPUs (Intel Xeon).", "r²SCAN single point, 6 runs: from 6 s (4 atoms, 1,024 k-points, light settings) to 17 s (8 atoms, 512 k-points, spin-polarised, light settings) on 4 vCPUs, summing to 65 s.", "r²SCAN single point, 5 runs (spin-polarised): from 14 s (8 atoms, 484 k-points, light settings) to 32 s (8 atoms, 2,700 k-points) on 16 vCPUs, summing to 2.0 min.", "r²SCAN relaxation (4 atoms, 784 k-points, spin-polarised, 5 steps): 15 s on 4 vCPUs (AMD EPYC).", "r²SCAN relaxation, 2 runs (4 atoms, spin-polarised, 5 steps): 24 s (4,563 k-points) and 54 s (5,400 k-points) on 16 vCPUs.", "r²SCAN single point (16 atoms, 256 k-points, spin-polarised, light settings): 65 s on 16 vCPUs (AMD EPYC).", "r²SCAN single point with band energies (8 atoms, 2,700 k-points, bands at 266 k-points, spin-polarised): 47 s on 16 vCPUs (AMD EPYC).", "r²SCAN single point with density of states (8 atoms, 256 k-points, 2,048-point k-mesh for the density of states, spin-polarised): 11 s on 16 vCPUs (AMD EPYC).", "r²SCAN+SOC single point with density of states (8 atoms, 256 k-points, 2,048-point k-mesh for the density of states): 52 s on 16 vCPUs (AMD EPYC).", "Together these used 1.8 vCPU-hours."]}}